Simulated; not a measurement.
{"formula": "CaPdZn2Ge", "space_group": "Imm2", "property": "orbital make-up of the electronic states", "method": {"name": "r²SCAN, with Löwdin's projections of the states", "program": "our DFT code", "known_error": "In our tests on 61 crystals, our DFT code and VASP agreed within 0.05 eV on a centre and 1 point on a share nine times in ten, but another choice of orbitals often changes a share by 10 to 60% of itself, and typically moves a centre by 0.1 eV, or by 0.3 for an early metal's d and 0.7 for a metal's p."}, "notes": ["Our DFT code projects the states on free atoms' orbitals, made orthogonal by Löwdin's method, and our own script averages over energy, so counts and shares are approximate.", "A shell's centre is the mean energy of the middle 80% of its filled states, over all its element's atoms, and its marks are the means around their 10% and 90% points. Its count includes its share of the bonds, so a formally empty shell has one too.", "In our tests against measurement (in arXiv:1505.05245 and arXiv:2007.11150), r²SCAN put the d states of Zn and Cd 1.6 to 3.2 eV too high.", "Energies are from the Fermi level, and states are counted down to −12 eV, or −17 for Zn 3d, Ge 4s and Ge 4p. A shell may have gaps between its marks, so its centre is a mean and needn't be a level. Weight in a distant band can pull a mark far out, and the centre too.", "Densities of states are of both spins, and are converged to about 5%, except beside narrow peaks and in dips. Those at the Fermi level are averaged over about 0.1 eV, so beside a steep edge they take in its tail.", "The rest of the states lies in shells that aren't named, such as most elements' outer s, or in no orbital, as between the atoms. Most metals' empty p shells aren't projected on, so their neighbours' counts and shares take in part of that weight.", "The empty d shell of Ca is projected on for the shares, and not for the counts.", "The d shell of Ca is wide enough to take in part of the neighbours' states, so its weight at the Fermi level can be too high."], "structure": {"cell": {"a": 4.164, "b": 4.239, "c": 10.512}, "sites": [["Ca", "2a", 0, 0, 0], ["Pd", "2b", 0, 0.5, 0.2589], ["Zn", "2a", 0, 0, 0.62], ["Zn", "2b", 0, 0.5, 0.7504], ["Ge", "2a", 0, 0, 0.3851]], "relaxed_in": "r²SCAN", "starting_structure": "a calculated one from the Alexandria database"}, "values": {"filled_shells": {"Pd 4d": {"electrons_per_atom": 9.5, "centre_eV": -3.22, "lower_mark_eV": -4.7, "upper_mark_eV": -1.7}, "Zn 3d": {"electrons_per_atom": 10.0, "centre_eV": -7.47, "lower_mark_eV": -7.8, "upper_mark_eV": -7.0}, "Ge 4s": {"electrons_per_atom": 1.7, "centre_eV": -8.76, "lower_mark_eV": -10.2, "upper_mark_eV": -2.8}, "Ge 4p": {"electrons_per_atom": 3.8, "centre_eV": -2.82, "lower_mark_eV": -6.0, "upper_mark_eV": -0.5}}, "states_at_the_fermi_level_per_eV_per_atom": 0.47, "mean_states_per_eV_per_atom_in_ranges_from_the_fermi_level": {"−1.5 to 0 eV": 0.49, "−0.3 to 0 eV": 0.46, "0 to 0.3 eV": 0.44, "0 to 1.5 eV": 0.34}, "shares_at_the_fermi_level_percent": {"Ge 4p": 28, "Ca 3d": 24, "Pd 4d": 13, "Ge 4s": 2, "Zn 3d": 1, "the rest": 33}, "states_at_the_fermi_level_per_eV_per_atom_of_its_element": {"Ca 3d": 0.56, "Pd 4d": 0.3, "Zn 3d": 0.014, "Ge 4s": 0.043, "Ge 4p": 0.65}}, "ground_state": {"method": "r²SCAN", "program": "our DFT code", "energy_above_hull_meV_per_atom": 115, "magnetic_order": "none"}, "notes_on_the_results": {"notes": ["Within 1.5 eV of the Fermi level the density of states, per eV and atom and averaged over about 0.1 eV, is highest (0.69) at −1.35 eV. It stays above half of that from −1.73 to +0.58 eV, which reaches beyond those 1.5 eV. Within 1.5 eV of the Fermi level it is lowest (0.26) at the upper end of that range."]}, "run_times": {"this_property": ["Our DFT code, r²SCAN single point with density of states, 2 runs (5 atoms, 9×9×9 k-mesh, 17×17×17 k-mesh for the density of states): 24 to 26 s each on 16 vCPUs (AMD EPYC).", "Of these, the runs added for the analysis of the shells (methods run: r²SCAN) used 6.4 vCPU-minutes.", "Of these, the runs added for the analysis of the Fermi level (methods run: r²SCAN) used 6.9 vCPU-minutes.", "A calculation may also rest on runs that weren't added for it."]}}